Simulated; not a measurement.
{"formula": "ZnIn5Ga", "space_group": "C2/c", "property": "Bader charges", "method": {"name": "r²SCAN, with Bader's analysis of the density", "program": "our DFT code", "known_error": "In our tests on over 100 crystals, our DFT code's and VASP's mean charges of an element differed by 0.01 e in the median, and by about 0.3 e at most, in perchlorates, where our DFT code's match a calculation with all the electrons."}, "notes": ["A Bader charge is not an oxidation state: in a salt it's usually smaller, and in an alloy it also counts how the atoms share the space.", "Our own script averages the atoms' charges, and gives any maximum of the density on a bond between two like atoms of a non-metal or metalloid to those atoms.", "Electrons between the atoms, as in an electride, count as an atom's unless the density has a maximum there."], "structure": {"cell": {"a": 9.07, "b": 7.097, "c": 10.657, "beta": 101.47}, "sites": [["Zn", "4e", 0, 0.032, 0.25], ["In", "4e", 0, 0.638, 0.25], ["In", "8f", 0.1491, 0.3802, 0.0598], ["In", "8f", 0.2227, 0.3032, 0.3557], ["Ga", "4a", 0, 0, 0]], "relaxed_in": "r²SCAN", "starting_structure": "a calculated one from the Alexandria database"}, "values": {"mean_charges_e": {"Zn": -0.06, "In": 0.04, "Ga": -0.14}, "mean_basin_volumes_Å3": {"Zn": 19.0, "In": 25.5, "Ga": 21.6}}, "ground_state": {"method": "r²SCAN", "program": "our DFT code", "energy_above_hull_meV_per_atom": 84, "magnetic_order": "none"}, "run_times": {"this_property": ["Our DFT code, r²SCAN single point with Bader charges (14 atoms, 300 k-points): 50 s on 16 vCPUs (Intel Xeon)."]}}